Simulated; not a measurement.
{"formula": "SnGeS3", "space_group": "P2_1/c", "property": "point defect", "of": {"defect": "Ge on Sn's site"}, "method": {"name": "r²SCAN+rVV10 supercell at one k-point, searched from several starting structures in PBEsol, corrected for its size, and set against HSE06's band edges", "program": "VASP 6.6.1, with our DFT code for the band edges and the permittivity, and pydefect 0.10.1 for the correction"}, "notes": ["Charges from +2 to −2 were calculated, in a supercell of 60 atoms whose images lie 10.1 Å apart. There, at one mean-value k-point, away from Γ, VASP relaxed 19 defect structures with PBEsol, and then, with r²SCAN+rVV10, the best at each charge that the defect held. A relaxation stops, often at its first step in the second functional, once it is predicted to gain under 4 meV more in the first or 8 meV in the second, and that gain is counted. One that runs out of steps may have up to 50 meV left. The size correction (after Kumagai and Oba) uses a static permittivity of 9 to 57 by axis.", "An electron that might trap itself beside it wasn't sought. Only the nearest neighbours are listed, so longer bonds may be left out.", "The remaining notes are on the crystal's structure and ground state.", "The gap in r²SCAN+rVV10 is typically 20 to 30% too narrow, by our tests."], "caution": "Some of these results are doubtful; see the notes after them.", "structure": {"cell": {"a": 7.312, "b": 10.14, "c": 6.849, "beta": 105.2}, "sites": [["Sn", "4e", 0.1234, 0.0802, 0.2743], ["Ge", "4e", 0.3177, 0.7093, 0.4966], ["S", "4e", 0.0529, 0.6769, 0.9196], ["S", "4e", 0.2225, 0.5054, 0.415], ["S", "4e", 0.4907, 0.2159, 0.6873]], "relaxed_in": "r²SCAN+rVV10", "starting_structure": "a measured one from the Crystallography Open Database"}, "values": {"host_band_gap_eV": 2.17, "stable_charges": [0, -2], "transition_levels": [{"charges": "0/-2", "above_valence_band_eV": 1.41, "below_conduction_band_eV": 0.75}], "formation_energy_with_fermi_level_at_valence_band_top_eV": {"0": 0.2, "-1": 2.03, "-2": 3.02}, "formation_energy_with_fermi_level_in_mid_gap_eV": 0.2, "growth_for_these_energies": {"favours_the_defect": "most", "chemical_potentials_from_elements_at_0_K_eV": {"Ge": 0.0, "Sn": -0.47}, "in_equilibrium_with": ["elemental Ge", "solid GeS₂ from the Materials Project"]}, "opposite_growth": {"chemical_potentials_from_elements_at_0_K_eV": {"Ge": -0.17, "Sn": -0.52}, "in_equilibrium_with": ["solid Sn₂S₃ from the Materials Project"], "adds_to_formation_energy_eV": 0.13}, "capture_of_a_carrier": {"charge_before": -1, "captures": "electron", "zero_phonon_line_eV": 1.18, "relaxation_energy_eV": 0.89, "mean_phonon_energy_meV": 20, "huang_rhys_factor": 43.8, "classical_barrier_to_nonradiative_capture_eV": 0.02, "emission_peak_if_radiative_eV": null, "emission_width_at_300_K_eV": null}}, "ground_state": {"method": "r²SCAN+rVV10", "program": "our DFT code", "energy_above_hull_meV_per_atom": 0, "magnetic_order": "none"}, "notes_on_the_results": {"notes": ["Aligned by the mean electrostatic potential, HSE06's valence-band top lies 0.22 eV below r²SCAN+rVV10's, and its conduction-band bottom 0.28 eV above r²SCAN+rVV10's, whose gap is 1.67 eV with the supercell's settings. These values leave out spin–orbit coupling, which hardly changes the ground state's gap. Unless it is said below, a deep level stays put while those edges move, so its depth changes by that edge's shift.", "The level (0/−2) takes more than one electron at once (negative U), and there the charge −1 lies 0.42 eV higher.", "At a charge of 0, it has 5 S at 2.41 to 3.06 Å, where Sn had 5 S at 2.63 to 2.93 Å, and lies 0.3 Å off the site. At a charge of −2, it has 6 S at 2.62 to 3.00 Å, where Sn had 5 S at 2.63 to 2.93 Å, and lies 0.3 Å off the site, and one S atom has moved 1.0 Å towards the defect's site.", "At a charge of −1 the defect can capture an electron from the conduction-band bottom, which frees 1.18 eV. The atoms then move, by 7.2 amu^½ Å in mass-weighted distance, and give 0.89 eV to phonons, so the emission peaks at 0.28 eV. Of that relaxation, 0.18 eV is the correction for the cell's size, mostly for the ions' polarisation beyond it. The motion and its forces are only those within the cell. By the forces that set off that motion, the phonons' mean energy is 20 meV, and so the Huang–Rhys factor is 44. That makes the band 0.32 eV wide at half its height in the cold, and 0.52 eV at 300 K. The two states' parabolas cross 0.02 eV up, which is the classical barrier to capture without light. Any error in HSE06's gap passes into these energies. This capture is at the level (−1/−2), 0.99 eV above the valence-band top and 1.18 eV below the conduction-band bottom. That isn't among the levels above, since the state at a charge of −1 misses being stable by 0.42 eV where it comes nearest. In that state, with one unpaired electron and 71% of the atoms' spin on one Ge and two S, it has 5 S at 2.44 to 3.04 Å, where Sn had 5 S at 2.63 to 2.93 Å, and lies 0.3 Å off the site. Stiff modes rule the phonons' mean energy, so the Huang–Rhys factor is a lower bound. By these energies so much of what the capture frees goes to phonons that it would hardly give light, so its peak and width are only for information. The electron is taken from its band's edge, though by this method it first traps itself in this crystal, by perhaps 0.27 eV, which would lower the zero-phonon line by as much. In our tests in GaN, this method's emission peaks were 0.15 to 0.9 eV too low.", "With the Fermi level at the valence-band top, the formation energy is 1.72 eV at a charge of +2. By these runs that charge is never stable, and in a larger cell the defect may not keep it.", "With the Fermi level less than 0.66 eV below the conduction-band bottom its energy is below zero, so it would form until it had pushed the Fermi level back.", "The remaining notes are on the crystal's structure and ground state.", "Learned potentials relaxed some other structures of this formula and put them higher, and DFT didn't calculate them, so one may still be lower."], "on_the_method": {"known_error": "This sort of defect wasn't checked systematically, but donors' levels deeper than 0.1 eV were 0.4 eV from measured ones on average, and anion vacancies' 0.6 eV; formation energies were 0.5 eV off for Schottky and Frenkel pairs, nearly all in halides, and a like calculation of neutral oxygen vacancies was 0.8 eV off."}}, "run_times": {"this_property": ["Our DFT code, r²SCAN single point (20 atoms, 20 k-points): 8 s on 4 vCPUs (AMD EPYC).", "Our DFT code, r²SCAN single point (20 atoms, 90 k-points): 15 s on 16 vCPUs (AMD EPYC).", "Our DFT code, r²SCAN single point with band energies, 2 runs (20 atoms, 20 k-points): 9 s (bands at 30 k-points) and 16 s (bands at 78 k-points) on 16 vCPUs (AMD EPYC).", "Our DFT code, r²SCAN single point with band energies (20 atoms, 20 k-points, bands at 10 k-points): 10 s on 4 vCPUs (AMD EPYC).", "Our DFT code, HSE06 single point with band energies (20 atoms, 24 k-points, bands at 2 k-points): 2.1 min on 32 vCPUs (AMD EPYC).", "Our DFT code, r²SCAN single point with band energies (20 atoms, 40 k-points, bands at 4 k-points): 20 s on 4 vCPUs (AMD EPYC).", "Our DFT code, r²SCAN DFPT Γ-point phonons, permittivity and Born charges with their ground state (20 atoms, 32 k-points, further k-points of its own for the field's response): 88 s on 16 vCPUs (AMD EPYC).", "Our DFT code, r²SCAN DFPT Γ-point phonons with their ground state (20 atoms, 120 k-points): 2.5 min on 16 vCPUs (AMD EPYC).", "pydefect, finite-size charge corrections, 19 runs: 2 to 4 s each on 4 vCPUs (AMD EPYC), summing to 55 s.", "Its runs, timed or not, include those on the perfect crystal, and any on an element, but not those behind its hull of competing phases."]}}